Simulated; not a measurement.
{"formula": "Na3NiPd2O6", "space_group": "C2/m", "property": "effective masses", "method": {"name": "r²SCAN+U without spin–orbit coupling or phonons, as the bare bands' conductivity masses, averaged over each edge's carriers at 300 K", "program": "The DFT code and BoltzTraP2 26.3.1", "known_error": "Our tests don't cover masses that fail their checks, or that are from a gap under 0.1 eV."}, "notes": ["Values are capped at 50 mₑ. A heavier mass is only rough, and the interpolation's noise can make it far too light.", "These masses can depend strongly on the U, and with the same U two codes differed by a quarter in one of our tests. Real carriers in such a crystal may hop as small polarons, which are left out.", "The remaining notes are on the crystal's structure and ground state.", "In our tests on oxides of divalent Mn or Ni, the gap in r²SCAN with a U was mostly too narrow, by up to 1.8 eV.", "r²SCAN+U can choose the wrong magnetic order, or give one to a crystal that really has none."], "caution": "Some of these results are doubtful; see the notes after them.", "structure": {"cell": {"a": 5.297, "b": 9.468, "c": 5.482, "beta": 108.52}, "sites": [["Na", "2a", 0, 0, 0], ["Na", "4g", 0, 0.3354, 0], ["Ni", "2d", 0, 0.5, 0.5], ["Pd", "4h", 0, 0.1679, 0.5], ["O", "4i", 0.2281, 0, 0.7013], ["O", "8j", 0.242, 0.3328, 0.7048]], "relaxed_in": "r²SCAN+U (U = 2.4 eV on Ni)", "starting_structure": "a calculated one from the Alexandria database"}, "values": {"electron_mass_mₑ": null, "hole_mass_mₑ": null}, "ground_state": {"method": "r²SCAN+U", "program": "dft", "energy_above_hull_meV_per_atom": 37, "magnetic_order": "antiferromagnetic"}, "notes_on_the_results": {"notes": ["Carrier masses, by BoltzTraP2 on the DFT code's bands in r²SCAN+U without spin–orbit coupling, whose gap is 0.08 eV. They are averaged over the carriers in all of a band edge's valleys at 300 K, with one relaxation time. The figures in these notes are only a guide, and aren't given as values.", "Electrons: 0.47 mₑ along b, 2.55 along a and 58 normal to the ab plane, with a harmonic mean of 1.17. Their density-of-states mass, with all bands and valleys, is 3.19 mₑ. At the edge's own wavevector, the next band of its spin lies 0.30 eV higher. Among the states within 0.1 eV of the edge, that vertical distance falls to about 0.19 eV.", "Holes: 0.96 mₑ along b, 14.5 at 2° from a and 200 at 2° from the normal to the ab plane, with a harmonic mean of 2.69. Their density-of-states mass, with all bands and valleys, is 11.4 mₑ. At the edge's own wavevector, the next band of its spin lies 1.66 eV lower. Among the states within 0.1 eV of the edge, that vertical distance falls to about 1.52 eV.", "The magnetic cell is twice as large as the crystal's primitive cell. That folds the bands, so the next band can be the same one, brought from another wavevector.", "With a gap under 0.1 eV the masses are unsure, since a slight error in the levels could close it, or change a light mass greatly."]}, "run_times": {"this_property": ["r²SCAN+U single point with band energies, 5 runs (24 atoms, 400 k-points, spin-polarised): from 91 s (bands at 72 k-points) to 2.7 min (bands at 276 k-points) on 16 vCPUs (Intel Xeon), summing to 10 min.", "BoltzTraP2, band interpolation and Boltzmann transport (24 atoms, 8 bands, 580 irreducible k-points): 10 s on 4 vCPUs (AMD EPYC).", "Together these used 2.8 vCPU-hours."]}}